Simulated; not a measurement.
{"formula": "InCl", "space_group": "P2_13", "property": "an error bar on a formation energy", "method": {"name": "BEEF-vdW's ensemble, starting from the crystal as relaxed in r²SCAN+rVV10", "program": "VASP 6.6.1", "settings": {"compare": "elements"}, "run_in": "BEEF-vdW", "as_run": ["Energies in BEEF-vdW, by VASP. Each spread is one standard deviation over its ensemble of functionals, with the structures and densities held.", "The crystal was relaxed again in BEEF-vdW, and its volume grew by 21.3%."], "by_quantity": ["formation energy: BEEF-vdW, with its ensemble's spread"], "in_general": "The crystal, its elements and competing phases are relaxed in BEEF-vdW, which has an ensemble of variants (Wellendorff et al., 2012). All variants are GGAs with the same dispersion, so their spread misses shared errors. Of our 124 nonmagnetic compounds, 65% had a measured enthalpy within one spread. BEEF-vdW's formation enthalpies averaged 0.18 eV per atom too shallow for insulators, 0.12 for carbides, nitrides and borides, and about right for intermetallics. VASP gives the energies, their parts, forces and stresses, and ASE makes the ensemble's members from the parts. Our own scripts step the structures to their minima, take differences between phases, and work out the members' spread and shares."}, "notes": ["Energies in BEEF-vdW, by VASP. Each spread is one standard deviation over its ensemble of functionals, with the structures and densities held.", "It wasn't set against any competing phase."], "caution": "Some of these results are doubtful; see the notes after them.", "values": {"formation_energy_in_BEEF-vdW_in_eV_per_atom": "-1.02 (relaxed again to an a axis 7% longer than its ground state's)", "spread_of_the_formation_energy_over_BEEF-vdW's_ensemble_in_eV_per_atom": "0.187 (relaxed again to an a axis 7% longer than its ground state's)"}, "structure": {"cell": {"a": 12.148}, "sites": [["In", "4a", 0.0337, 0.0337, 0.0337], ["In", "4a", 0.4642, 0.4642, 0.4642], ["In", "12b", 0.0318, 0.7488, 0.7832], ["In", "12b", 0.0287, 0.7517, 0.285], ["Cl", "4a", 0.2068, 0.2068, 0.2068], ["Cl", "4a", 0.8025, 0.8025, 0.8025], ["Cl", "12b", -0.0055, 0.3041, 0.9433], ["Cl", "12b", 0.0156, 0.3054, 0.4393]], "relaxed_in": "r²SCAN+rVV10", "starting_structure": "a measured one from the Crystallography Open Database"}, "notes_on_the_results": {"notes": ["The crystal was relaxed again in BEEF-vdW, and its volume grew by 21.3%.", "Formation energy: −1.020 eV per atom, with a spread of 0.187, from tetragonal In (space group I4/mmm) and Cl₂ molecules.", "In BEEF-vdW the crystal relaxed again to an a axis 7% longer than its ground state's. So a difference from a value for the ground state's structure may be partly the structure's."], "on_the_method": {"uncertainty_of_the_calculation": {"formation energy": "0.19 eV per atom"}}}, "run_times": {"this_calculation": ["VASP, BEEF-vdW single point (64 atoms, 4 k-points, light settings): 19 min on 32 vCPUs (Intel Xeon).", "The learned potential PET-OMat, finite-difference Hessian to precondition DFT's relaxation, 3 runs (64 atoms): 14 to 24 s each on 4 vCPUs (AMD EPYC), summing to 58 s.", "VASP, BEEF-vdW relaxation, 3 runs (64 atoms): from 56 min (3×3×3 k-mesh, 3 steps) to 1.8 h (4 k-points, 7 steps) on 32 vCPUs, summing to 4.5 h.", "VASP, BEEF-vdW single point with its error ensemble (64 atoms, 3×3×3 k-mesh): 25 min on 32 vCPUs (AMD EPYC).", "VASP, BEEF-vdW single point with its error ensemble, 2 runs: 24 s (1 atom, 16×16×16 k-mesh) and 2.6 min (2 atoms, 1 k-point) on 16 vCPUs.", "Together these used 170 vCPU-hours."]}}